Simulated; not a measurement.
{"formula": "La2ScAu3Ge4", "space_group": "P-4m2", "property": "optical response and colour of a metal", "method": {"name": "r²SCAN", "program": "dft", "known_error": "In our tests on 21 metals, its reflectance near 633 nm missed the measured one by 4 percentage points in the median, but by 19 to 28 in copper, TiN and AuAl₂, and in an earlier test by 38 in VN."}, "notes": ["The spectrum is that of independent particles, without local fields or spin–orbit coupling. The free electrons' damping isn't calculated, but taken as 0.1 eV. The transitions between bands are smeared by 0.1 eV, and their lifetimes, which would smooth peaks and dips, are left out.", "A reflectance is a flat surface's at normal incidence, and the colour is that of its mirror reflection in daylight. They and ε are means over polarisations. The film is free-standing and has that mean ε, and the sunlight is AM1.5G. The sphere is far smaller than the wavelength, and a value for a range is a mean over photon energy. The dip is the lowest clear local minimum from 390 to 750 nm, and its place is only rough.", "r²SCAN puts the filled d bands of Au too high, so any transitions from them begin too low, in a true metal by some tenths of an eV. r²SCAN misplaces the f levels of La, so the transitions from or to them are unreliable.", "The lowest plasmon is taken as the first energy at which ε₁ rises through zero with an ε₂ under 2, or under 5 if that zero is sharp. The strongest peak of energy loss can lie far higher. Over 8 eV ε₁ often grazes zero, so the plasmon can be many eV wide, and another zero could have counted. Its energy hasn't been tested against measurement."], "structure": {"cell": {"a": 4.434, "c": 10.987}, "sites": [["La", "2g", 0, 0.5, 0.2633], ["Sc", "1a", 0, 0, 0], ["Au", "1b", 0.5, 0.5, 0], ["Au", "2g", 0, 0.5, 0.6252], ["Ge", "1c", 0.5, 0.5, 0.5], ["Ge", "1d", 0, 0, 0.5], ["Ge", "2g", 0, 0.5, 0.8573]], "relaxed_in": "r²SCAN", "starting_structure": "a calculated one from the Alexandria database"}, "values": {"unscreened_plasma_energy_of_free_electrons_eV": 2.58, "least_unscreened_plasma_energy_over_polarisations_eV": 1.06, "polarisation_of_plasmon_and_onset": "across c", "lowest_plasmon_eV": 13.22, "interband_onset_eV": null, "reflectance_percent": {"450 nm": 54, "550 nm": 52, "633 nm": 50, "650 nm": 50}, "permittivity_at_633_nm": {"ε1": 7.3, "ε2": 21}, "dip_in_reflectance": {"wavelength_nm": 670, "reflectance_percent": 49}, "interband_ε2": {"0.5 eV": 43, "0.75 eV": 36, "1 eV": 26, "1.25 eV": 21, "1.5 eV": 23, "2 eV": 21, "3 eV": 17, "5 eV": 6.8}, "colour_CIELAB": {"L*": 77, "a*": 0, "b*": -2, "C*": 2}, "sunlight_absorbed_by_an_opaque_piece_percent": 46, "daylight_through_a_10_nm_film_percent": 21, "width_of_hyperbolic_range_eV": 0.0, "absorption_of_a_small_sphere_in_water_um2_per_um3": {"400 to 700 nm": 13, "700 to 1350 nm": 5.6}, "mean_interband_ε2_from_800_to_2500_nm": 28}, "ground_state": {"method": "r²SCAN", "program": "dft", "energy_above_hull_meV_per_atom": 75, "magnetic_order": "none"}, "notes_on_the_results": {"notes": ["The free electrons' plasma energy is 2.58 eV (3.1 across c and 1.1 along c). The plasmon is given for light polarised across c, where the crystal conducts best. That polarisation's ε₁ first rises through zero at 1.25 eV, but with an ε₂ of 18 that is too damped to count as a plasmon. The lowest zero that is sharp, or has little loss, is the plasmon at 13.22 eV.", "For light polarised across c, the ε₂ of the transitions between bands is already over 1 at 0.3 eV, the lowest energy that is looked at, so no onset is given. A clear window, in which it stays under 1 just above the plasmon, is looked for only where the plasmon lies under 5 eV.", "At 633 nm, depending on the polarisation, it reflects 49% across c and 53% along c, a contrast of 4 points.", "The absorption of a small sphere of it in water has no strong, clear peak between 0.5 and 5 eV, but rises to 73 μm² per μm³ by 5 eV. The sphere's plasmon needs ε₁ near −3.5 and a small ε₂.", "From 0.3 eV, the lowest energy that is looked at, to 1.25 eV, ε₁ is negative for one polarisation and positive for another, and that is the widest of several such stretches. But to count as hyperbolic it has to be larger in size than ε₂ in both, and no such range is 0.05 eV wide. Within that stretch it comes nearest at 0.30 eV, where ε is −127 + 160i across c and 41 + 54i along c."]}, "run_times": {"this_property": ["r²SCAN single point with independent-particle optics (10 atoms, 294 k-points, 147-point k-mesh for the optics, 165 bands, k·p interpolation between the k-points): 1.9 min on 4 vCPUs (AMD EPYC)."]}}